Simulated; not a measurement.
{"formula": "InTe3", "space_group": "Cmcm", "property": "Bader charges", "method": {"name": "r²SCAN+rVV10, with Bader's analysis of the density", "program": "our DFT code", "known_error": "In our tests on over 100 crystals, our DFT code's and VASP's mean charges of an element differed by 0.01 e in the median, and by about 0.3 e at most, in perchlorates, where our DFT code's match a calculation with all the electrons."}, "notes": ["Sites are numbered by element in the order of the structure's list, and are given only where an element's atoms differ by 0.05 e or more.", "A Bader charge is not an oxidation state: in a salt it's usually smaller, and in an alloy it also counts how the atoms share the space.", "Our own script averages the atoms' charges, and gives any maximum of the density on a bond between two like atoms of a non-metal or metalloid to those atoms.", "Electrons between the atoms, as in an electride, count as an atom's unless the density has a maximum there.", "The values leave out spin–orbit coupling."], "structure": {"cell": {"a": 4.387, "b": 25.621, "c": 4.371}, "sites": [["In", "4c", 0, 0.1896, 0.25], ["Te", "4c", 0, 0.0746, 0.25], ["Te", "4c", 0, 0.3036, 0.25], ["Te", "4c", 0, 0.4332, 0.25]], "relaxed_in": "r²SCAN+rVV10", "starting_structure": "a calculated one from the Alexandria database"}, "values": {"mean_charges_e": {"In": 0.76, "Te": -0.25}, "charges_of_unlike_sites_e": {"Te1": -0.1, "Te2": -0.58, "Te3": -0.08}, "mean_basin_volumes_Å3": {"In": 21.5, "Te": 33.8}}, "ground_state": {"method": "r²SCAN+rVV10", "program": "our DFT code", "energy_above_hull_meV_per_atom": 79, "magnetic_order": "none"}, "notes_on_the_results": {"notes": ["The remaining notes are on the crystal's structure and ground state.", "The crystal's relaxation began in space group P2_1/m with 8 atoms in the primitive cell, and ended within 0.03 Å of the higher symmetry of space group Cmcm."]}, "run_times": {"this_property": ["Our DFT code, r²SCAN+rVV10 single point with Bader charges (8 atoms, 378 k-points): 12 s on 16 vCPUs (AMD EPYC)."]}}